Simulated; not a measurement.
{"formula": "Sm2O2(CN2)", "space_group": "P-3m1", "property": "point defect", "of": {"defect": "Cl on O's site"}, "method": {"name": "HSE06 supercell at one k-point, with the atoms held where r²SCAN left them after a search in PBEsol, and corrected for its size", "program": "VASP 6.6.1, with our DFT code for the band gap and the permittivities, and pydefect 0.10.1 for the correction"}, "notes": ["Charges from +1 to −3 were calculated, in a supercell of 63 atoms whose images lie 10.6 Å apart. There, at one mean-value k-point, away from Γ, VASP relaxed 19 defect structures with PBEsol, and then, with r²SCAN, the best at each charge that the defect held. A relaxation stops, often at its first step in the second functional, once it is predicted to gain under 4 meV more in the first or 8 meV in the second, and that gain is counted. One that runs out of steps may have up to 50 meV left. The size correction (after Kumagai and Oba) uses a static permittivity of 10.5 to 12.1 by axis.", "The study in r²SCAN has these doubts. A charge more negative than −1 would be unusual for this defect, and isn't counted. Its last electrons may be trapped on the host's atoms beside it. Whether a charge more negative than −1 is stable isn't known, since that turns on an energy that this method can't give. The hybrid ran only on its structures, so a level beside a charge of −2 isn't settled here either.", "Only the nearest neighbours are listed, so longer bonds may be left out.", "The remaining notes are on the crystal's structure and ground state.", "Sm is calculated as trivalent, with its 4f electrons held in the core, so their moment and levels are left out. Its PAW file is pslibrary's, regenerated with an added f projector that was set by agreement with VASP.", "Sm's empty 4f level may really lie below the conduction band, and narrow the gap.", "The gap in r²SCAN is usually too narrow, unless a real 4f level lies inside it."], "caution": "Some of these results are doubtful; see the notes after them.", "values": {"host_band_gap_eV": 5.05, "stable_charges": [1, 0, -1], "further_charges_may_be_stable": true, "transition_levels": [{"charges": "+1/0", "above_valence_band_eV": 4.32, "below_conduction_band_eV": 0.73}, {"charges": "0/-1", "above_valence_band_eV": 4.58, "below_conduction_band_eV": 0.47}]}, "structure": {"cell": {"a": 3.828, "c": 8.269}, "sites": [["Sm", "2d", "1/3", "2/3", 0.3207], ["C", "1a", 0, 0, 0], ["O", "2d", "1/3", "2/3", 0.6031], ["N", "2c", 0, 0, 0.1485]], "relaxed_in": "r²SCAN", "starting_structure": "a calculated one from the Materials Project"}, "ground_state": {"method": "r²SCAN", "program": "our DFT code", "energy_above_hull_meV_per_atom": 0, "magnetic_order_without_4f_moments": "none"}, "notes_on_the_results": {"notes": ["VASP then ran HSE06 on five of the defect's structures and on the perfect cell, with the atoms held. Those are the states that were stable in r²SCAN or might become so, and the hybrid hasn't tested any other charge. The valence-band top is the perfect cell's highest level, moved by r²SCAN's step from its k-point to the true top, and the gap of 5.0 eV is HSE06's by our DFT code. The 4f electrons of Sm are held in the core, so any band edge, level or trapping that they would bring is left out.", "As the Fermi level rises through the gap, the defect's charge seems to go from +1 to 0, then −1, then −2. (+1/0) lies 4.32 eV above the valence-band top and 0.73 eV below the conduction-band bottom. (0/−1) lies 4.58 eV above the valence-band top and 0.47 eV below the conduction-band bottom. (−1/−2) isn't settled, and came out 4.95 eV above the valence-band top and 0.09 eV below the conduction-band bottom.", "Counting from the valence-band top, the study from r²SCAN's energies, in the same gap, has (+1/0) at 4.33 eV; (0/−1) at 4.65 eV; (−1/−2) at 4.97 eV. Not all of that study's levels are settled.", "At a charge of +1, it has 4 Sm at 2.57 to 2.65 Å, 3 O at 2.80 Å and 3 N at 3.00 Å, where O had 4 Sm at 2.30 to 2.34 Å, 3 O at 2.79 Å and 3 N at 3.02 Å. At a charge of 0, with one unpaired electron and 57% of the atoms' spin on three Sm, it has 4 Sm at 2.58 to 2.68 Å, 3 O at 2.78 to 2.84 Å and 3 N at 2.98 to 3.01 Å, where O had 4 Sm at 2.30 to 2.34 Å, 3 O at 2.79 Å and 3 N at 3.02 Å. At a charge of −1, it has 4 Sm at 2.57 to 2.73 Å, 3 O at 2.76 to 2.88 Å and 3 N at 2.97 to 3.00 Å, where O had 4 Sm at 2.30 to 2.34 Å, 3 O at 2.79 Å and 3 N at 3.02 Å. At a charge of −2, with one unpaired electron and 47% of the atoms' spin on two Sm, it has 4 Sm at 2.60 to 2.78 Å, 3 O at 2.81 to 2.95 Å and 3 N at 2.98 Å, where O had 4 Sm at 2.30 to 2.34 Å, 3 O at 2.79 Å and 3 N at 3.02 Å, and lies 0.3 Å off the site.", "That near the conduction-band bottom, and at so high a charge, (−1/−2) may not lie in the gap at all, given the error of the correction for the cell's size. Not every starting structure settled in the search for a distortion that traps an electron at a charge of +1, so a lower state at a charge of 0 may have been missed.", "HSE06 often makes so wide a gap too narrow, by a few tenths of an eV or, in the widest, by over 2 eV, so levels may lie further from one edge or both than is given, and one just inside the true gap may be missed."], "on_the_method": {"known_error": "Twenty donors' levels were 0.13 eV from measured ones on average, but the eight deeper than 0.1 eV were 0.3 off and the worst 1.2."}}, "run_times": {"this_property": ["Our DFT code, r²SCAN single point (7 atoms, 108 k-points): 4 s on 4 vCPUs (Intel Xeon).", "Our DFT code, HSE06 single point with band energies (7 atoms, 75 k-points, bands at 2 k-points): 15 s on 16 vCPUs (Intel Xeon).", "Our DFT code, r²SCAN single point with band energies (7 atoms, 243 k-points, bands at 4 k-points): 6 s on 4 vCPUs (Intel Xeon).", "Our DFT code, r²SCAN DFPT Γ-point phonons, permittivity and Born charges with their ground state (7 atoms, 108 k-points, 144-point k-mesh for the field's response in a reduced basis, 400-point k-mesh for the sum of the electric susceptibility): 2.1 min on 4 vCPUs (AMD EPYC).", "pydefect, finite-size charge corrections, 28 runs: 2 to 3 s each on 4 vCPUs, summing to 60 s.", "Its runs, timed or not, include those on the perfect crystal, and the semilocal search for the defect's structures."]}}